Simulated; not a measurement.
{"formula": "As2Se2S", "space_group": "C2/m", "property": "Seebeck coefficient against doping and temperature", "of": {"carriers": "holes"}, "method": {"name": "Boltzmann equation at a constant relaxation time, on r²SCAN's bands with spin–orbit coupling and without rVV10", "program": "The DFT code and BoltzTraP2 26.3.1", "known_error": "In our tests on 18 doped crystals with gaps under 1 eV in r²SCAN, it missed 76 measured coefficients by 24 μV/K in the median, and nine in ten by under 100. Our checks add no k-points between the lines that a note describes, so a value can occasionally be off by several times what they show, above all where many bands cross near an edge, as in a supercell."}, "notes": ["Each mass is that of one parabolic band with as many holes and the same conductivity or Seebeck coefficient. Those are of the holes alone, and count the undoped crystal's own among them.", "The values without an axis are for grains of all orientations side by side. In so low a symmetry the axes are the conductivity's principal ones, which are found anew at each doping and temperature.", "While one sign of carrier conducts, the coefficient depends on how the relaxation time changes with energy, and not on its length. The second set of values has scattering in proportion to the density of states, which in doped crystals missed measurements by more, nearly always falling short, and sometimes had the wrong sign.", "The highest power factor is sought among the dopings of 10¹⁷ to 10²¹ per cm³ that give the coefficient the carriers' own sign, and leave the Fermi level within 0.5 eV of the gap.", "Doping only moves the Fermi level in the static crystal's bands, which is crude at 10²¹ per cm³. Phonon drag and polarons are left out, and whether the crystal can be so doped or so heated isn't calculated."], "caution": "Some of these results are doubtful; see the notes after them.", "values": {"net_doping_per_cm3": [1e+18, 1e+19, 1e+20, 1e+21], "seebeck_coefficient_microvolt_per_K": {"300 K": [536, 341, 174, 59], "600 K": [645, 457, 266, 97], "900 K": [-82, 454, 312, 128]}, "seebeck_coefficient_with_scattering_by_density_of_states_microvolt_per_K": {"300 K": [448, 253, 85, 19], "600 K": [528, 364, 177, 49], "900 K": [-364, 262, 238, 80]}, "seebeck_coefficient_by_axis_microvolt_per_K": {"best conducting": {"300 K": [535, 340, 172, 53], "600 K": [640, 452, 260, 92], "900 K": [-111, 445, 308, 125]}, "second": {"300 K": [537, 343, 178, 59], "600 K": [644, 459, 267, 93], "900 K": [-104, 444, 308, 118]}, "third": {"300 K": [537, 344, 185, 90], "600 K": [683, 490, 301, 129], "900 K": [null, 523, 347, 157]}}, "conductivity_over_relaxation_time_1e18_per_ohm_m_s": {"300 K": [0.048, 0.48, 4.4, 30], "600 K": [0.036, 0.36, 3.4, 25], "900 K": [0.12, 0.29, 2.7, 21]}, "conductivity_over_relaxation_time_by_axis_1e18_per_ohm_m_s": {"best conducting": {"300 K": [0.099, 0.98, 9.0, 57], "600 K": [0.072, 0.71, 6.7, 47], "900 K": [0.24, 0.57, 5.2, 40]}, "second": {"300 K": [0.034, 0.34, 3.1, 23], "600 K": [0.026, 0.26, 2.5, 18], "900 K": [0.093, 0.21, 1.9, 15]}, "third": {"300 K": [0.012, 0.12, 1.1, 10], "600 K": [0.01, 0.1, 1.0, 9.5], "900 K": [null, 0.097, 0.94, 8.6]}}, "undoped_seebeck_coefficient_microvolt_per_K": {"600 K": -359, "900 K": -269}, "undoped_seebeck_coefficient_with_scattering_by_density_of_states_microvolt_per_K": {"600 K": -599, "900 K": -417}, "undoped_seebeck_coefficient_by_axis_microvolt_per_K": {"best conducting": {"600 K": -363, "900 K": -294}, "second": {"600 K": -426, "900 K": -274}, "third": {"600 K": null, "900 K": null}}, "undoped_conductivity_over_relaxation_time_1e18_per_ohm_m_s": {"600 K": 0.0063, "900 K": 0.14}, "undoped_conductivity_over_relaxation_time_by_axis_1e18_per_ohm_m_s": {"best conducting": {"600 K": 0.012, "900 K": 0.28}, "second": {"600 K": 0.0056, "900 K": 0.11}, "third": {"600 K": null, "900 K": null}}, "undoped_carriers_of_each_sign_per_cm3": {"600 K": 4.4e+16, "900 K": 1.2e+18}, "fermi_level_below_the_valence_band_top_eV": {"300 K": [-0.09, -0.03, 0.05, 0.17], "600 K": [-0.26, -0.14, -0.01, 0.15], "900 K": [-0.41, -0.27, -0.09, 0.13]}, "conductivity_mass_in_electron_masses": {"300 K": [0.58, 0.59, 0.64, 0.95], "600 K": [0.79, 0.79, 0.83, 1.1], "900 K": [1.0, 1.0, 1.1, 1.3]}, "seebeck_mass_in_electron_masses": {"300 K": [1.4, 1.4, 1.6, 2.0], "600 K": [1.7, 1.8, 1.8, 1.7], "900 K": [1.7, 1.7, 1.7, 1.6]}, "highest_power_factor_over_relaxation_time_1e10_W_per_m_K2_s": {"300 K": 16, "600 K": 32, "900 K": 39}, "doping_at_that_power_factor_per_cm3": {"300 K": 3e+20, "600 K": 4e+20, "900 K": 5e+20}, "seebeck_coefficient_at_that_power_factor_microvolt_per_K": {"300 K": 115, "600 K": 168, "900 K": 181}, "gap_of_these_bands_eV": 0.77}, "structure": {"cell": {"a": 13.73, "b": 3.672, "c": 9.455, "beta": 95.85}, "sites": [["As", "4i", 0.1076, 0, 0.4223], ["As", "4i", 0.2938, 0, 0.8689], ["Se", "4i", 0.2672, 0, 0.3302], ["Se", "4i", 0.4758, 0, 0.7204], ["S", "4i", 0.1431, 0, 0.9568]], "relaxed_in": "r²SCAN+rVV10", "starting_structure": "a calculated one, made by putting other elements into a structure from the Materials Project or the Crystallography Open Database and relaxing it with the learned potential PET-OMat"}, "ground_state": {"method": "r²SCAN+rVV10", "program": "dft", "energy_above_hull_meV_per_atom": 36, "magnetic_order": "none"}, "notes_on_the_results": {"notes": ["The undoped crystal's own electrons and holes change the coefficient by 10 μV/K or more up to 10¹⁸ per cm³ at 600 K and up to 10¹⁹ at 900 K, and the second set's often at heavier doping and lower temperature too. Those values, of which some even have their sign reversed, hang on the gap, and on giving electrons and holes the same relaxation time. r²SCAN usually makes a gap too narrow. HSE06 gives these bands a gap of 1.08 eV.", "The bands have a gap of 0.77 eV, against a gap of 0.79 eV without spin–orbit coupling.", "Within 0.3 eV of their top, the valence bands have maxima at a point near k = (0, 0.13, 0) (2 valleys), at a point near k = (0, 0.24, 0.5) (2 valleys, 0.13 eV lower) and at a point near k = (0.44, 0, −0.46) (2 valleys, 0.15 eV lower). Here k is in the reciprocal axes of the conventional cell. Valleys with a barrier of under 15 meV between them count as one. Where two bands cross, the interpolation can make the crossing look like a valley.", "The sums count the calculated bands' states within 1.2 eV of the band edges, with BoltzTraP2's limit on the Fermi function's argument (fd._FD_XMAX) set to 60. For the second set, our script finds the mean squared velocity at each energy in bins of 0.005 meV, on up to eight randomly shifted k-meshes.", "BoltzTraP2 interpolated the bands from 2,965 k-points that symmetry leaves distinct, and misses further points near the edges by about 1 meV. The crystal's lattice planes lie up to 9.4 Å apart, so each k-point near a band edge was put on a line of 16 across the zone, at right angles to those planes. As a check, the sums were repeated with lines of half as many, and with a Fourier series that is smoother from one line to the next, each time with other random shifts. That changes the given tables of Seebeck coefficients and conductivities by 3% or less, with a coefficient's size taken as at least 86 μV/K and at most 500. Any that it changes by over 5%, or doesn't give, is null, as is an axis's coefficient wherever its conductivity is. So is any mass or power factor that rests on one, or itself changes by over 10%, or whose best doping isn't settled.", "The undoped values hang on the gap, and the coefficient above all on the assumption that electrons and holes have the same relaxation time. At 600 K they hold only for a perfect crystal, since a real one's defects can outnumber so few carriers. At 300 K so few carriers cross the gap that they aren't given.", "The remaining notes are on the crystal's structure and ground state.", "Another structure of this formula, one from our own calculations in space group P1, whose strongest bonds, judged by their lengths, form layers, lies 34 meV per atom below the crystal.", "At its size, the gap in r²SCAN+rVV10 is typically 20 to 40% too narrow, by our tests, and can be under half the real one."]}, "run_times": {"this_property": ["r²SCAN single point, 2 runs (10 atoms): 9 s (40 k-points) and 16 s (160 k-points) on 4 vCPUs (AMD EPYC).", "r²SCAN single point with band energies (10 atoms, 108 k-points, bands at 159 k-points): 14 s on 16 vCPUs (AMD EPYC).", "r²SCAN single point with band energies, 3 runs (10 atoms, 108 k-points): from 14 s (bands at 20 k-points) to 19 s (bands at 55 k-points) on 4 vCPUs (AMD EPYC), summing to 47 s.", "r²SCAN+SOC single point with band energies, 14 runs (10 atoms, 96 k-points): from 28 s (bands at 50 k-points) to 2.9 min (bands at 236 k-points) on 16 vCPUs, summing to 21 min.", "BoltzTraP2, band interpolation and Boltzmann transport, 2 runs (10 atoms, 9 bands): 3.1 min (1,898 irreducible k-points) and 4.2 min (2,965 irreducible k-points) on 16 vCPUs.", "BoltzTraP2, band interpolation and Boltzmann transport (10 atoms, 9 bands, 2,965 irreducible k-points): 2.3 min on 4 vCPUs (AMD EPYC).", "BoltzTraP2, band interpolation and search for valleys (10 atoms, 9 bands, 614 irreducible k-points): 32 s on 4 vCPUs (AMD EPYC).", "Together these used 7.8 vCPU-hours."]}}